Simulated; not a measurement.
{"formula": "Rb2B2S5", "space_group": "Pnma", "property": "refractive index and optical absorption", "method": {"name": "r²SCAN+rVV10 by independent particles, moved to HSE06's gap, without excitons, local fields, phonons or spin–orbit coupling", "program": "dft", "known_error": "In our tests on 54 crystals with direct gaps over 1.2 eV, it missed the refractive index measured below the gap by 3% on average, while Abbe numbers were about a quarter too high, and absorption near the edge was often only half the measured."}, "notes": ["Local fields, which are strong in a molecule or a molecular ion, would lower the index most along its bonds, and can halve the birefringence.", "The onsets share the error of HSE06's gap. In our tests on 150 semiconductors to which it gave 1 to 4 eV, HSE06 missed the measured gap by 0.3 eV on average, and was up to about 1 eV too narrow in ionic ones.", "Coordinates of k are in the reciprocal axes of the conventional cell.", "The remaining notes are on the crystal's structure and ground state.", "The gap in r²SCAN+rVV10 is typically 20 to 30% too narrow, by our tests."], "values": {"refractive_index_at_long_wavelengths": 1.91, "electronic_permittivity": 3.64, "refractive_index_at_589_nm": 1.97, "refractive_index_at_589_nm_by_polarisation": {"along a": 2.03, "along b": 1.7, "along c": 2.16}, "birefringence_at_long_wavelengths": 0.4, "birefringence_at_589_nm": 0.461, "abbe_number": 19, "onset_of_direct_absorption_at_1_per_μm_eV": 3.95, "onset_above_band_gap_eV": 0.03, "onset_of_direct_absorption_at_10_per_μm_eV": 4.17, "direct_absorption_at_589_nm_per_μm": 0, "efficiency_of_an_ideal_solar_cell_0.5_μm_thick_by_direct_absorption_percent": 0.0}, "structure": {"cell": {"a": 13.14, "b": 8.532, "c": 8.579}, "sites": [["Rb", "8d", 0.1698, 0.0079, 0.0638], ["B", "4c", -0.0029, 0.25, 0.3186], ["B", "4c", 0.0995, 0.25, 0.6173], ["S", "4c", 0.1251, 0.25, 0.4061], ["S", "4c", 0.1944, 0.25, 0.7617], ["S", "4c", 0.3917, 0.25, 0.0432], ["S", "4c", 0.4655, 0.25, 0.8268], ["S", "4c", 0.4727, 0.25, 0.3826]], "relaxed_in": "r²SCAN+rVV10", "starting_structure": "a guess, made by putting other elements into another crystal's structure, and relaxing or resizing it with learned potentials"}, "ground_state": {"method": "r²SCAN+rVV10", "program": "dft", "energy_above_hull_meV_per_atom": 14, "magnetic_order": "none"}, "notes_on_the_results": {"notes": ["Every transition is moved up by 0.85 eV, which makes the least direct gap 3.91 eV, as in HSE06. That is also its band gap.", "The transition across r²SCAN+rVV10's least direct gap, at a point near k = (0, 0, 0.47), is weak: its Kane energy 2|p|²/m is 0.11 eV, as a mean over polarisations (0.09 along a, 0.00 along b and 0.25 along c). Several states lie at each end, and the Kane energy is summed over those at one end. The first transition at that point whose mean Kane energy is 1 eV or more lies 0.74 eV higher.", "Some polarisation reaches 1 per μm at 3.92 eV, and at 4.08 eV all of them do, a spread of 0.15 eV. By axis, it is first reached at 4.00 eV along a, 4.08 eV along b and 3.92 eV along c.", "Up to 11 eV, the mean ε₂, smoothed by 0.1 eV, has peaks of 4.3 at 4.7 eV, 4.3 at 5.2 eV, 3.9 at 7.7 eV and 6.4 at 8.9 eV.", "The remaining notes are on the crystal's structure and ground state.", "An estimate puts this formula's other structure higher. It rests on a stored DFT result in the DFT code's r²SCAN, shifted by a fit to the scale of the DFT code's r²SCAN+rVV10. Only the shift depends on a structure that a learned potential relaxed."]}, "run_times": {"this_property": ["HSE06 single point with band energies (36 atoms, 8 k-points, bands at 7 k-points): 22 s on 32 vCPUs (AMD EPYC).", "r²SCAN+rVV10 single point with independent-particle optics (36 atoms, 24 k-points, 280 bands, k·p interpolation between the k-points): 33 s on 16 vCPUs (AMD EPYC).", "r²SCAN+rVV10 single point with independent-particle optics (36 atoms, 24 k-points, 1 k-point for the optics, 74 empty bands): 22 s on 16 vCPUs (AMD EPYC).", "Together these used 26 vCPU-minutes."]}}